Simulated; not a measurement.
{"formula": "HoHSe", "space_group": "P-6m2", "property": "elastic stiffness", "method": {"name": "r²SCAN, from the stresses under strains of about 1% with the atoms relaxed, at 0 K", "program": "our DFT code", "known_error": "In our tests of r²SCAN on semiconductors and insulators without moments, the bulk modulus was typically 6% from the measured one (167 crystals), and the shear modulus 4%, mostly too high (57)."}, "notes": ["The constants are the independent ones, in Voigt's notation, with x along a and y in the plane of a and b.", "The first three moduli are a polycrystal's, as Hill's means of Reuss's and Voigt's bounds, and they give the sound speeds and the Debye temperature. The hydrostatic bulk modulus is a single crystal's, in the limit of zero pressure. The minimum conductivity is Cahill's estimate of what vibrations alone would carry in the same solid fully disordered, at high temperature, and isn't the crystal's.", "An elastically stable crystal can still have unstable vibrations.", "With 4f held in the core, any softening from those electrons' order or their response to a strain is left out. In our tests on 19 such crystals of trivalent lanthanides, eight of them elements, the bulk modulus was typically 4% from the measured one.", "The remaining notes are on the crystal's structure and ground state.", "Ho is calculated as trivalent, with its 4f electrons held in the core, so their moment and levels are left out. Its PAW file is pslibrary's, regenerated with an added f projector that was set by agreement with VASP.", "The gap in r²SCAN is usually too narrow, but the 4f levels that are left out, above all Pr's and Tb's, can really lie inside a wide gap, and make the real one narrower still."], "caution": "The crystal's structure or ground state is in some doubt; see the notes after the results.", "values": {"bulk_modulus_GPa": 91.9, "shear_modulus_GPa": 71.1, "young_modulus_GPa": 170, "poisson_ratio": 0.19, "elastically_stable": true, "elastic_constants_GPa": {"C11": 188, "C12": 52.3, "C13": 37.0, "C33": 198, "C44": 69.7}, "density_g_per_cm3": 8.36, "hydrostatic_bulk_modulus_GPa": 91.9, "bulk_modulus_bounds_GPa": [91.9, 91.9], "shear_modulus_bounds_GPa": [70.9, 71.3], "universal_anisotropy_index": 0.03, "bulk_over_shear_modulus": 1.29, "young_moduli_along_x_y_z_GPa": [170, 170, 187], "linear_compressibilities_along_x_y_z_per_TPa": [3.59, 3.59, 3.7], "longitudinal_sound_speed_km_per_s": 4.73, "transverse_sound_speed_km_per_s": 2.92, "mean_sound_speed_km_per_s": 3.22, "debye_temperature_K": 378, "minimum_lattice_thermal_conductivity_W_per_m_K": 0.92}, "structure": {"cell": {"a": 3.803, "c": 3.885}, "sites": [["Ho", "1a", 0, 0, 0], ["H", "1c", "1/3", "2/3", 0], ["Se", "1f", "2/3", "1/3", 0.5]], "relaxed_in": "r²SCAN", "starting_structure": "a calculated one from the Materials Project"}, "ground_state": {"method": "r²SCAN", "program": "our DFT code", "energy_above_hull_meV_per_atom": 0, "magnetic_order_without_4f_moments": "none"}, "notes_on_the_results": {"notes": ["The remaining notes are on the crystal's structure and ground state.", "Learned potentials relaxed some other structures of this formula and put them higher, and DFT didn't calculate them, so one may still be lower."]}, "run_times": {"this_property": ["Our DFT code, r²SCAN relaxation in a fixed cell for the elastic constants, 4 runs (3 atoms, 8×8×8 k-mesh): from 6 s (1 step) to 19 s (3 steps) on 4 vCPUs (AMD EPYC), summing to 49 s."]}}